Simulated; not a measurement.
{"formula": "FePt4Cu3", "space_group": "P4/mmm", "property": "magnetocrystalline anisotropy and orbital moments", "method": {"name": "r²SCAN with spin–orbit coupling, in the projected form, by second variation, summed by tetrahedra", "program": "dft", "known_error": "On 20 ferromagnetic metals in our tests, given their measured structures and orders, it had the measured easy direction for 16 and the anisotropy constant within a factor of two for 10, but another order can reverse its sign. r²SCAN has no unique form for spins that can tilt. On 60 random magnets with small cells, in the DFT code but with smearing, older PAW data and coarser k-meshes, the spin–orbit part in its multicollinear form, which we trust less, differed from the projected form's by a median of 21%, and had the other sign for 6. In the projected form, second variation came within 10% of self-consistent runs for 56 of the 58 of those that had both."}, "notes": ["With so heavy an element, second variation can be a third off a self-consistent result.", "The anisotropy is for 0 K, and includes the dipolar energy. We haven't tested the orbital moments against measurements.", "An element's sites are numbered as they come in the structure.", "The remaining notes are on the crystal's structure and ground state.", "r²SCAN can give a metal moments that are too large, or that the real one lacks, and can choose the wrong order."], "caution": "The crystal's structure or ground state is in some doubt; see the notes after the results.", "values": {"anisotropy_constant_MJ_per_m3": -0.69, "anisotropy_energy_meV_per_magnetic_atom": -0.47, "easy_plane_at_right_angles_to": "c", "direction_is_clear_of_the_k_point_error": true, "field_that_turns_it_out_of_the_plane_T": 3.9, "spin_magnetisation_T": 0.45, "orbital_moments_μB": {"spins along c": {"Fe": 0.078, "Pt": 0.036, "Cu1": 0.008, "Cu2": 0.002, "Cu3": -0.001}, "spins along a": {"Fe": 0.062, "Pt": 0.048, "Cu1": 0.011, "Cu2": 0.004, "Cu3": -0.006}}}, "structure": {"cell": {"a": 3.918, "c": 7.075}, "sites": [["Fe", "1a", 0, 0, 0], ["Pt", "4i", 0, 0.5, 0.2483], ["Cu", "1b", 0, 0, 0.5], ["Cu", "1c", 0.5, 0.5, 0], ["Cu", "1d", 0.5, 0.5, 0.5]], "relaxed_in": "r²SCAN", "starting_structure": "a calculated one from the Alexandria database"}, "ground_state": {"method": "r²SCAN", "program": "dft", "energy_above_hull_meV_per_atom": 0, "magnetic_order": "ferromagnetic"}, "notes_on_the_results": {"notes": ["Spin–orbit coupling is added to the collinear state by second variation. In r²SCAN the spin moments within atomic spheres are Fe 3.48, Pt 0.19, Cu2 0.05, Cu3 0.03 μB.", "The spins lie in the plane at right angles to c. Along c they cost 0.47 meV per magnetic atom more, so K = −0.69 MJ/m³, to within about 0.11 from the k-points and how they are summed.", "In meV per magnetic atom, the energy along a less that along c is made of −0.291 from spin–orbit coupling in second variation with smearing, −0.150 from removing the smearing and −0.029 from the dipolar fields between the atoms (without a sample's shape). Half the change in each element's spin–orbit energy is Fe −0.279, Pt +0.022, Cu +0.072. That splits what two elements cause together equally between them, and would add up to the first part if second order were exact. Here the shares add up to −0.184, which is far from it, so they are at best a rough guide to which element causes the anisotropy.", "Orbital moments are means over a site's atoms, projected on orthogonalised (Löwdin) atomic orbitals, in second variation, and positive where parallel to the atom's spin.", "It counts as an easy plane, so no magnetic hardness is given.", "The dipolar part is summed over the spin density of the run without spin–orbit coupling. It leaves out each atom's field on itself, taking an atom to be all the points that lie nearest to it.", "In its projected form, r²SCAN sees the spin density only along the direction that is being tested, so a tilt of the spins away from that direction has no exchange field.", "The finest k-mesh has 6,750 points. The directions' energies are summed on it by tetrahedra, which have no smearing but converge more slowly with the k-mesh. The density, the spin and orbital moments and the elements' shares have a Gaussian smearing of 0.1 eV. The PAW data and the cutoff, of 627 eV, are the defaults of the DFT code.", "The remaining notes are on the crystal's structure and ground state.", "The crystal's relaxation moved far from the starting structure.", "The crystal's relaxation began in space group Pmma with 16 atoms in the primitive cell, and ended within 0.03 Å of the higher symmetry of space group P4/mmm."]}, "run_times": {"this_property": ["r²SCAN single point (16 atoms, 250 k-points, spin-polarised): 79 s on 8 vCPUs (Intel Xeon).", "NumPy and SciPy, dipolar sum over the spin density: 8 s on 8 vCPUs (Intel Xeon).", "r²SCAN single point with force-theorem magnetic anisotropy, continued from the converged state, 2 runs (16 atoms, 250 k-points, spin-polarised): 16 min (2,000-point k-mesh for the non-self-consistent bands) and 35 min (6,750-point k-mesh for the non-self-consistent bands) on 8 vCPUs (Intel Xeon).", "Together these used 7.0 vCPU-hours."]}}